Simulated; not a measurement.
{"formula": "Cs3PrAc2Se6", "space_group": "C2/m", "property": "relaxed structure and formation energy", "method": {"name": "r²SCAN+rVV10", "program": "our DFT code", "known_error": "On compounds with a large volume per atom in our tests, it missed measured formation enthalpies by 0.06 eV per atom and volumes by 1.7% on average."}, "notes": ["A learned potential took the relaxation's first steps, and DFT finished it. No distortion of lower symmetry was looked for, except any that an order of spins or orbitals brings, so the crystal may be unstable against one.", "The values with spin–orbit coupling rest on a further run, with no atom moved. All the others leave it out. In our tests on six compounds, our DFT code and VASP differed by 0.01 eV per atom on average in the coupling's effect on the formation energy.", "The hull is built from a list of measured and predicted phases of these elements, in the same method. Most of those were relaxed by a learned potential and then loosely by DFT, which in a few left the potential's cell as it was.", "A label such as Cs1 counts that element's sites, in the structure's order.", "The formation energy is relative to bcc Cs, double hcp Pr, fcc Ac and trigonal Se.", "Our list of phases has no other structure of this formula, so none was compared.", "Pr is calculated as trivalent, with its 4f electrons held in the core, so their moment and levels are left out. Its PAW file is pslibrary's, regenerated with an added f projector that was set by agreement with VASP.", "Holding 4f in the core leaves false steps in formation energy from one lanthanide to the next. The energy above the hull mostly cancels these steps. A frozen 4f shell overstates the lanthanides' contraction. In our r²SCAN tests against measured cells, insulators' volumes were typically 2% too large with Pr or Nd and 1 to 2% too small with Dy to Tm, against 0.5% too large with Y, La or Lu.", "Actinium has no stable isotope, so this crystal is radioactive.", "The gap in r²SCAN+rVV10 is usually too narrow, but the 4f levels that are left out, above all Pr's and Tb's, can really lie inside a wide gap, and make the real one narrower still.", "With spin–orbit coupling a gap in r²SCAN+rVV10 is usually too narrow, so it needn't be nearer the real one than the gap without.", "Its values with spin–orbit coupling are our DFT code's without it, plus the changes that VASP finds in r²SCAN, since our DFT code can't add it with our PAW files that hold 4f electrons in the core."], "structure": {"cell": {"a": 7.841, "b": 13.58, "c": 8.748, "beta": 107.39}, "sites": [["Cs", "2a", 0, 0, 0], ["Cs", "4g", 0, 0.332, 0], ["Pr", "2d", 0, 0.5, 0.5], ["Ac", "4h", 0, 0.1665, 0.5], ["Se", "4i", 0.2422, 0, 0.6975], ["Se", "8j", 0.2275, 0.3381, 0.6968]], "relaxed_in": "r²SCAN+rVV10", "before_relaxation": {"source": "a calculated one from the Alexandria database", "space_group": "C2/m", "cell": {"a": 7.922, "b": 13.72, "c": 8.832, "beta": 107.4}, "sites": [["Cs", "2a", 0, 0, 0], ["Cs", "4g", 0, 0.3326, 0], ["Pr", "2d", 0, 0.5, 0.5], ["Ac", "4h", 0, 0.1666, 0.5], ["Se", "4i", 0.2408, 0, 0.6947], ["Se", "8j", 0.2269, 0.3379, 0.6944]]}}, "values": {"formation_energy_eV_per_atom": -2.073, "energy_above_hull_meV_per_atom": 4, "band_gap_eV": 2.5, "gap_is_direct": false, "least_direct_gap_eV": 2.66, "density_g_per_cm3": 5.48, "volume_Å3_per_atom": 37.04, "magnetic_order_without_4f_moments": "none", "formation_energy_with_spin_orbit_eV_per_atom": -2.061, "band_gap_with_spin_orbit_eV": 2.33, "least_direct_gap_with_spin_orbit_eV": 2.52, "dimensions_of_bonding": 3, "is_polar": false, "nearest_neighbours_Å": {"Pr–Se": 3.02, "Ac–Se": 3.12, "Cs–Se": 3.61}, "neighbours": {"Cs1": "6 Se (4 at 3.61 and 2 at 3.69 Å) [CsSe₆ octahedron, angles 75 to 105°]", "Cs2": "6 Se (2 at 3.61, 2 at 3.62 and 2 at 3.68 Å) [CsSe₆ octahedron, angles 75 to 104°]", "Pr": "6 Se (4 at 3.02 and 2 at 3.03 Å) [PrSe₆ octahedron, angles 87 to 93°]", "Ac": "6 Se at 3.12 Å [AcSe₆ octahedron, angles 83 to 95°]", "Se1": "1 Pr at 3.03 Å, 2 Ac at 3.12 Å and 3 Cs (2 at 3.62 and 1 at 3.69 Å)", "Se2": "1 Pr at 3.02 Å, 2 Ac at 3.12 Å and 3 Cs (2 at 3.61 and 1 at 3.68 Å)"}, "lowest_mixture_of_other_formulas": [{"formula": "CsAcSe2", "space_group": "R-3m", "share_of_atoms": 0.667, "formation_energy_eV_per_atom": -2.103, "structure_is_from": "Alexandria"}, {"formula": "CsPrSe2", "space_group": "P6_3/mmc", "share_of_atoms": 0.333, "formation_energy_eV_per_atom": -2.025, "structure_is_by_analogy": true}], "energy_above_that_mixture_meV_per_atom": 4}, "notes_on_the_results": {"notes": ["Through its 6 Se, Pr shares edges with 6 Ac. Through its 6 Se, Ac shares edges with 3 Pr and 3 Ac. That count leaves out Cs.", "No moments survive from a start with parallel spins.", "The band gap is indirect, from Γ to the zone-boundary point k = (0, 1, 0). The least direct gap lies at a point near k = (0.5, 0.37, −0.5). Here k is in the reciprocal axes of the conventional cell.", "In VASP's r²SCAN, the gap with spin–orbit coupling is 2.40 eV, against 2.56 eV without it. Its band edges weren't searched for again with spin–orbit coupling, so its gap with that may be too wide."]}, "run_times": {"relaxation_and_ground_state": ["The learned potential PET-OMat, first guess at the structure, which DFT may not use (12 atoms): 6 s on 4 vCPUs (Intel Xeon).", "Our DFT code, r²SCAN+rVV10 single point (12 atoms, 3×3×3 k-mesh, spin-polarised): 2.2 min on 4 vCPUs (Intel Xeon).", "Our DFT code, r²SCAN+rVV10 relaxation, 2 runs (12 atoms): 75 s (100 k-points, 2 steps) and 2.0 min (3×3×3 k-mesh, 8 steps) on 16 vCPUs (Intel Xeon).", "Our DFT code, r²SCAN+rVV10 single point with band energies, 2 runs (12 atoms, 3×3×3 k-mesh): 22 s (bands at 76 k-points) and 36 s (bands at 57 k-points) on 16 vCPUs (Intel Xeon).", "Our DFT code, r²SCAN+rVV10 single point with band energies (12 atoms, 3×3×3 k-mesh, bands at 15 k-points): 99 s on 4 vCPUs (Intel Xeon)."]}}